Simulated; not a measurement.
{"property": "XPS core-level shifts at a defect", "host": "wurtzite GaN", "formula": "GaN", "space_group": "P6_3mc", "defect": "F on a site of N next to Sn on a site of Ga", "symbol": "F_N–Sn_Ga(+1)", "charge": 1, "series": ["Core-level shifts of F in wurtzite GaN", "Core-level shifts of Sn in wurtzite GaN", "Core-level shifts of the host's atoms around a guest on a site of N next to Sn on a site of Ga in wurtzite GaN"], "method": "Every value is calculated by DFT, and not measured, in the plane-wave PAW program VASP 6.6.1. The cell has 156 sites, on a lattice from r²SCAN in our DFT code, with one mean-value k-point, a cutoff of 410 eV, a finer grid for the density than usual and the PAW files F, Ga_d_GW, N and Sn_d. The start is the lowest state of this charge in an earlier search of many sites, shapes and spins, in r²SCAN and HSE06. Its relaxation is in the meta-GGA r²SCAN, as a closed shell. That state's bonds, charges and core levels are used to choose at most three atoms, within 5.5 Å of the defect. On that structure, r²SCAN, the screened hybrid HSE06 and the GGA PBEsol give each one's binding energy as the difference of two total energies (ΔSCF), without and with a whole core hole. Its electron leaves the cell, the valence electrons relax, and the atoms and the other core electrons are held. The hole has no spin, and there is no spin–orbit coupling. Such an energy holds a constant of the PAW file, so only its shift is given, from a reference in the same supercell. Our own code aligns each cell with the perfect one by its far atoms' core levels, and takes out the potential of a charged defect's images, as Kumagai and Oba's point charges (Phys. Rev. B 89, 195205) in the crystal's calculated static permittivity. Bader charges are from critic2, with the smooth valence density summed in the whole density's basins, so they can differ from all-electron ones. The warm-ups start from neutral atoms' density, which in a charged cell draws a harmless warning from VASP's mixer (BRMIX).", "definitions": "A positive shift is to a higher binding energy. It's that between two peaks of one sample, with one Fermi level, in the limit of few defects. A defect that moves the Fermi level also moves all the peaks together, which isn't counted. A charged defect's own potential is counted, with no screening by free carriers or by a nearby defect of the other sign. The initial-state part is from the Kohn–Sham core level in the ground state, and the screening part is the rest, which is negative where the electrons screen the hole better than at the reference. The final state is the one that an SCF with a closed shell reached, and there are no satellites, widths or intensities. Few atoms lie beside a dilute defect, so a shift doesn't show that its peak could be seen. A small v is a vacancy.", "lab_check": "This method missed its lab check, whose mark was a mean miss of 25%. On 36 shifts of a host's atom with one or two known bonds changed, r²SCAN's mean miss was 0.63 eV, or 56% of the measured shifts' mean size (59% in HSE06 and 52% in PBEsol). Of the 34 that were measured at 0.3 eV or more, it gave 33 the right sign and 1 almost no shift, but it gave the smaller shift of Si–H in silicon the wrong sign. All are lines of O, C, Si, Ge or As, so no metal's line was checked, and none was measured at a lone defect in a bulk crystal. They are of the same bond at a surface, at an interface or in a film, where its strain, screening and charge differ. Our shift was too large in 13 of the 14 where our defect was charged (mostly O–H), and too small in 15 of the 22 where it was neutral. On 6 shifts between two forms of a guest, mostly in heavily doped or implanted samples, r²SCAN's mean miss was 2.55 eV (89%), with every sign right. Most of that miss is from two shifts in SiO₂ between forms of opposite charge, which it made about 2.5 times too large.", "known_error": "In our tests in r²SCAN, a cell about twice as large moved 35 shifts at 16 charged defects by a mean 0.02 eV (1.5% of their mean size) and at most 0.08, and 12 shifts at 6 neutral ones by a mean 0.04 eV (6%) and at most 0.15, at a deep defect in silicon. A cutoff of 600 eV with harder PAW files for the light elements moved 20 shifts by a mean 0.01 eV (0.7%). Like atoms' core levels in the perfect cells differ by up to 0.04 eV, and mostly by under 0.01, so a shift of under 0.1 eV means little. Searching 61 defects again, with three times the random moves, found a lower state at 7 of their 183 stable charges (4%).", "lines": [{"line": "F 1s", "atom": "F1", "which": "the defect's own F", "neighbours_in_r²SCAN": "3 Ga at 2.01 to 2.08 Å and 2 N at 2.56 Å", "Bader_charge_in_r²SCAN_e": -0.85, "against": "the line of F_N(+2) in the same crystal", "shift_eV": {"r²SCAN": -1.33, "HSE06": -1.39, "PBEsol": -1.21}, "agreement_between_methods": "The three methods agree on the sign. They span 0.18 eV, or 14% of their mean size.", "parts_in_r²SCAN_eV": {"initial_state": -1.4, "screening": 0.07}, "alignment_and_images_included_in_r²SCAN_eV": -0.24, "reference_sites_in_r²SCAN": [{"neighbours": "4 Ga at 2.19 to 2.28 Å", "Bader_charge_e": -0.83}]}, {"line": "Sn 3d", "atom": "Sn2", "which": "the defect's own Sn", "neighbours_in_r²SCAN": "3 N at 2.12 Å and 1 F at 2.75 Å", "Bader_charge_in_r²SCAN_e": 1.18, "against": "the line of Sn_Ga(+1) in the same crystal", "shift_eV": {"r²SCAN": -1.12, "HSE06": -1.13, "PBEsol": -1.04}, "agreement_between_methods": "The three methods agree on the sign. They span 0.09 eV, or 8% of their mean size.", "parts_in_r²SCAN_eV": {"initial_state": -0.87, "screening": -0.25}, "alignment_and_images_included_in_r²SCAN_eV": -0.01, "reference_sites_in_r²SCAN": [{"neighbours": "4 N at 2.04 to 2.05 Å", "Bader_charge_e": 2.0}]}, {"line": "N 1s", "atom": "N8", "which": "the N whose bonds the defect changes most, or one of several such, which is on or near a site of its own, 2.1 Å from the nearest part of the defect", "neighbours_in_r²SCAN": "3 Ga at 1.93 to 1.95 Å and 1 Sn at 2.12 Å", "Bader_charge_in_r²SCAN_e": -1.6, "against": "the line of N in the perfect crystal", "shift_eV": {"r²SCAN": 0.2, "HSE06": 0.21, "PBEsol": 0.2}, "agreement_between_methods": "The three methods agree on the sign. They span 0.01 eV, or 5% of their mean size.", "parts_in_r²SCAN_eV": {"initial_state": 0.35, "screening": -0.15}, "alignment_and_images_included_in_r²SCAN_eV": 0.4, "reference_sites_in_r²SCAN": [{"neighbours": "4 Ga at 1.95 Å", "Bader_charge_e": -1.61}]}], "structure_in_r²SCAN": {"shape": "One F lies between the sites, with 3 Ga at 2.01 to 2.08 Å and 2 N at 2.56 Å. One Sn lies on a 4-fold site of Ga, with 3 N at 2.12 Å and 1 F at 2.75 Å. A 4-fold site of N is empty, 1.01 Å from the F and 1.75 Å from the Sn. Those two atoms are 2.75 Å apart.", "largest_force_eV_per_Å": 0.04, "triplet_above_the_closed_shell_at_this_structure_and_k_point_eV": 2.56, "nearest_and_most_shifted_atoms": {"columns": "atom, x, y and z (Å from the defect's middle), Bader charge (e), and initial-state shift (eV; F 1s, Ga 2p, N 1s and Sn 3d) from its own site in the perfect crystal, or for one of the defect's own atoms from its reference", "rows": ["F1 -0.005 1.151 -0.499 -0.85 -1.40", "Sn2 0.004 -1.393 0.555 +1.18 -0.87", "Ga3 -0.001 0.281 -2.309 +1.64 +1.00", "Ga4 -1.743 1.276 0.631 +1.60 +1.07", "Ga5 1.739 1.267 0.630 +1.59 +1.05", "N6 -0.001 -1.641 2.665 -1.61 +0.26", "N7 1.652 -2.579 -0.070 -1.60 +0.34", "N8 -1.649 -2.572 -0.070 -1.60 +0.35", "N9 -1.640 3.067 -0.043 -1.59 +0.34", "N10 1.642 3.060 -0.041 -1.59 +0.33", "N11 -1.629 1.182 -2.695 -1.61 +0.43", "N12 1.629 1.180 -2.693 -1.61 +0.43", "Ga13 -1.605 3.015 -2.004 +1.63 +0.36", "Ga14 1.604 3.013 -2.002 +1.63 +0.35", "Ga15 0.003 3.934 0.584 +1.62 +0.35", "Ga16 0.001 0.233 3.206 +1.62 +0.45", "N17 0.003 -1.599 -2.640 -1.61 +0.68", "N18 -1.582 1.164 2.537 -1.60 +0.63", "N19 1.585 1.163 2.539 -1.60 +0.62", "N20 -3.181 0.239 -0.072 -1.60 +0.63", "N21 3.186 0.238 -0.071 -1.60 +0.62"]}, "references": {"F_N(+2)": "One F lies on a 4-fold site of N, with 4 Ga at 2.19 to 2.28 Å.", "Sn_Ga(+1)": "One Sn lies on a 4-fold site of Ga, with 4 N at 2.04 to 2.05 Å."}, "primitive_cell_Å": ["3.1839 0.0000 0.0000", "-1.5920 2.7574 0.0000", "0.0000 0.0000 5.1846"], "supercell_matrix": [[3, -1, 1], [-2, -3, 2], [1, -2, -2]], "nearest_image_Å": 12.6}, "run_times": ["r²SCAN relaxation in VASP, with core levels and a triplet's single point, 3 runs (156 atoms): 864 to 1,273 s each on 16 vCPUs (AMD EPYC, Intel Xeon).", "r²SCAN relaxation of the perfect cell in VASP, with core levels (156 atoms): 701 s on 16 vCPUs (AMD EPYC).", "r²SCAN single point in VASP, and its Bader charges in critic2, 4 runs (156 atoms): 535 to 791 s each on 16 vCPUs (AMD EPYC).", "r²SCAN single points without a core hole and with each, in VASP, from a semilocal warm-up, 4 runs (156 atoms): 970 to 1,808 s each on 16 vCPUs (AMD EPYC).", "HSE06 single point without a core hole, in VASP, from a semilocal warm-up, 4 runs (156 atoms): 2,713 to 3,532 s each on 16 vCPUs (AMD EPYC).", "HSE06 single point with a core hole, in VASP, from a semilocal warm-up, 6 runs (156 atoms): 1,786 to 3,754 s each on 16 vCPUs (AMD EPYC, Intel Xeon).", "PBEsol single points without a core hole and with each, in VASP, from a semilocal warm-up, 4 runs (156 atoms): 486 to 1,571 s each on 16 vCPUs (AMD EPYC).", "PBEsol single point without a core hole, in VASP, from a semilocal warm-up (156 atoms): 181 s on 16 vCPUs (Intel Xeon)."]}